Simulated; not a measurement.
{"formula": "K2SiS3", "space_group": "C2/m", "property": "effective masses", "method": {"name": "r²SCAN+rVV10 without spin–orbit coupling or phonons, as the bare bands' conductivity masses, averaged over each edge's carriers at 300 K", "program": "The DFT code and BoltzTraP2 26.3.1", "known_error": "We have no test on bands as narrow as its holes', whose masses depend strongly on the functional, and whose real carriers often hop as small polarons, while in our tests the electrons' masses of 12 semiconductors were 8% off HSE06's."}, "notes": ["A carrier's mass is the harmonic mean over directions.", "The distance to the next band is the least at one k-point, among the states within 0.1 eV of the edge.", "Coordinates of k are in the reciprocal axes of the conventional cell.", "The remaining notes are on the crystal's structure and ground state.", "The gap in r²SCAN+rVV10 is typically 20 to 30% too narrow, by our tests."], "values": {"electron_mass_mₑ": 0.87, "electron_masses_by_direction_mₑ": {"along b": 0.64, "at 20° from [101]": 0.65, "at 2° from [10−1]": 2.7}, "electron_density_of_states_mass_mₑ": 1.0, "effective_density_of_conduction_states_at_300_K_per_cm3": 2.6e+19, "conduction_bottom_at": "zone-boundary point k = (1, 0, −0.5)", "distance_to_the_next_conduction_band_eV": 0.97, "hole_mass_mₑ": 3.1, "hole_masses_by_direction_mₑ": {"along b": 2.4, "at 11° from the normal to the ab plane": 2.5, "at 11° from a": 5.9}, "hole_density_of_states_mass_mₑ": 2.8, "effective_density_of_valence_states_at_300_K_per_cm3": 1.2e+20, "valence_top_at": "Γ", "distance_to_the_next_valence_band_eV": 0.02}, "structure": {"cell": {"a": 12.833, "b": 6.613, "c": 9.18, "beta": 125.23}, "sites": [["K", "4i", 0.0824, 0, 0.3657], ["K", "4i", 0.3101, 0, 0.1884], ["Si", "4i", 0.3807, 0, 0.8168], ["S", "4g", 0, 0.2551, 0], ["S", "4i", 0.2039, 0, 0.7763], ["S", "4i", 0.3845, 0, 0.5942]], "relaxed_in": "r²SCAN+rVV10", "starting_structure": "a calculated one, made by putting other elements into a structure from the Materials Project or the Crystallography Open Database and relaxing it with the learned potential PET-OMat"}, "ground_state": {"method": "r²SCAN+rVV10", "program": "dft", "energy_above_hull_meV_per_atom": 0, "magnetic_order": "none"}, "run_times": {"this_property": ["r²SCAN+rVV10 single point with band energies, 5 runs (12 atoms, 36 k-points): from 11 s (bands at 57 k-points) to 28 s (bands at 320 k-points) on 16 vCPUs (Intel Xeon), summing to 88 s.", "BoltzTraP2, band interpolation and Boltzmann transport (12 atoms, 5 bands, 563 irreducible k-points): 6 s on 4 vCPUs (AMD EPYC).", "Together these used 24 vCPU-minutes."]}}